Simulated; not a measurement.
{"formula": "Na2Ba2SrAl4F20", "space_group": "P2_1/c", "property": "electric field gradients and quadrupole couplings", "method": {"name": "r²SCAN", "program": "dft", "known_error": "In our tests on 74 crystals, 83 quadrupole couplings of various elements lay typically 10% from the measured ones, and within 25% four times in five, though small ones can be far off."}, "notes": ["The gradients are for atoms at rest. Vzz is the tensor's principal value of largest size. A coupling is the size of eQVzz/h, for the isotope's tabulated quadrupole moment Q (Stone, IAEA, INDC(NDS)-0833, 2021). A site's number counts its element's sites in the structure's order.", "The remaining notes are on the crystal's structure and ground state.", "The gap of a halide in r²SCAN is typically 25 to 35% too narrow, by our tests."], "values": {"sites": {"Na": {"Vzz_1e21_V_per_m2": -1.51, "asymmetry": 0.72, "isotope": "23Na", "quadrupole_coupling_size_MHz": 3.81, "highest_NQR_line_MHz": 2.06}, "Ba": {"Vzz_1e21_V_per_m2": 8.18, "asymmetry": 0.49, "isotope": "137Ba", "quadrupole_coupling_size_MHz": 46.7, "highest_NQR_line_MHz": 24.2}, "Sr": {"Vzz_1e21_V_per_m2": -10.1, "asymmetry": 0.3, "isotope": "87Sr", "quadrupole_coupling_size_MHz": 74.5, "highest_NQR_line_MHz": 12.3}, "Al1": {"Vzz_1e21_V_per_m2": -1.42, "asymmetry": 0.15, "Vzz_axis": "towards a neighbouring F", "isotope": "27Al", "quadrupole_coupling_size_MHz": 5.03, "highest_NQR_line_MHz": 1.5}, "Al2": {"Vzz_1e21_V_per_m2": -1.19, "asymmetry": 0.27, "Vzz_axis": "towards a neighbouring F", "isotope": "27Al", "quadrupole_coupling_size_MHz": 4.22, "highest_NQR_line_MHz": 1.25}, "F1": {"Vzz_1e21_V_per_m2": 5.39, "asymmetry": 0.16}, "F2": {"Vzz_1e21_V_per_m2": 10.1, "asymmetry": 0.26}, "F3": {"Vzz_1e21_V_per_m2": 4.96, "asymmetry": 0.27}, "F4": {"Vzz_1e21_V_per_m2": 5.82, "asymmetry": 0.14}, "F5": {"Vzz_1e21_V_per_m2": 6.07, "asymmetry": 0.48}, "F6": {"Vzz_1e21_V_per_m2": 4.8, "asymmetry": 0.25}, "F7": {"Vzz_1e21_V_per_m2": 7.55, "asymmetry": 0.37}, "F8": {"Vzz_1e21_V_per_m2": 6.15, "asymmetry": 0.2}, "F9": {"Vzz_1e21_V_per_m2": 10.5, "asymmetry": 0.15}, "F10": {"Vzz_1e21_V_per_m2": 5.51, "asymmetry": 0.15}}}, "structure": {"cell": {"a": 5.233, "b": 20.233, "c": 8.735, "beta": 126.23}, "sites": [["Na", "4e", 0.2291, 0.0901, 0.7338], ["Ba", "4e", 0.0264, 0.2223, 0.0071], ["Sr", "2a", 0, 0, 0], ["Al", "4e", 0.2983, 0.6012, 0.2851], ["Al", "4e", 0.4787, 0.6374, 0.961], ["F", "4e", 0.0983, 0.6762, 0.8404], ["F", "4e", 0.121, 0.0995, 0.423], ["F", "4e", 0.184, 0.6043, 0.4421], ["F", "4e", 0.3088, 0.6891, 0.2791], ["F", "4e", 0.3082, 0.5136, 0.2998], ["F", "4e", 0.2888, 0.1021, 0.0153], ["F", "4e", 0.3119, 0.5672, 0.8066], ["F", "4e", 0.3413, 0.2067, 0.3827], ["F", "4e", 0.42, 0.5959, 0.1247], ["F", "4e", 0.4605, 0.1775, 0.6996]], "relaxed_in": "r²SCAN", "starting_structure": "a calculated one from the Materials Project"}, "ground_state": {"method": "r²SCAN", "program": "dft", "energy_above_hull_meV_per_atom": 1, "magnetic_order": "none"}, "notes_on_the_results": {"notes": ["By Löwdin's projections, Al1's p orbital along the axis of Vzz holds 0.37 electrons, and the two across it 0.37 each on average; Al2's p orbital along the axis of Vzz holds 0.38 electrons, and the two across it 0.37 each on average. These counts move charge from anions to cations, so they compare only between sites with like neighbours, and to about 0.03 electron. In our tests an imbalance of under 0.2 electron followed the gradient poorly."]}, "run_times": {"this_property": ["r²SCAN single point with electric field gradients (58 atoms, 72 k-points): 27 s on 16 vCPUs (AMD EPYC).", "r²SCAN single point (58 atoms, 72 k-points): 64 s on 16 vCPUs (AMD EPYC).", "Together these used 24 vCPU-minutes."]}}